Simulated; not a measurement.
{"formula": "Rb2CrO3", "space_group": "C2/c", "property": "refractive index and optical absorption", "method": {"name": "r²SCAN+U by independent particles, moved to HSE06's gap, without excitons, local fields, phonons or spin–orbit coupling", "program": "dft", "known_error": "We have no test on magnets, and in our tests on 54 other crystals with direct gaps over 1.2 eV, it missed the refractive index measured below the gap by 3% on average."}, "notes": ["In a magnet one shift for all transitions is crude, and those within an ion's own shell, which colour many such crystals, are missing.", "The onsets share the error of HSE06's gap. In our tests on 44 magnetic insulators of 3d metals, HSE06 missed the measured gap, mostly an edge of absorption, by 0.7 eV on average, and was usually too wide.", "Coordinates of k are in the reciprocal axes of the conventional cell.", "The remaining notes are on the crystal's structure and ground state.", "In our tests on oxides, the gap in r²SCAN with a U missed measured ones by 0.5 eV on average, and was about as often too wide as too narrow.", "r²SCAN+U can choose the wrong magnetic order, or give one to a crystal that really has none."], "caution": "The crystal's structure or ground state is in some doubt; see the notes after the results.", "values": {"refractive_index_at_long_wavelengths": 1.83, "electronic_permittivity": 3.35, "refractive_index_at_589_nm": 1.87, "refractive_index_at_589_nm_by_polarisation": {"at 21° from a": 1.77, "along b": 1.91, "at 27° from c": 1.92}, "birefringence_at_long_wavelengths": 0.133, "birefringence_at_589_nm": 0.15, "abbe_number": 29, "onset_of_direct_absorption_at_1_per_μm_eV": 3.51, "onset_above_band_gap_eV": 0.08, "onset_of_direct_absorption_at_10_per_μm_eV": 4.59, "direct_absorption_at_589_nm_per_μm": 0, "efficiency_of_an_ideal_solar_cell_0.5_μm_thick_by_direct_absorption_percent": 0.8}, "structure": {"cell": {"a": 10.313, "b": 7.317, "c": 5.432, "beta": 95.58}, "sites": [["Rb", "8f", 0.1617, 0.1451, 0.2248], ["Cr", "4e", 0, 0.5734, 0.25], ["O", "4e", 0, 0.8121, 0.25], ["O", "8f", 0.1156, 0.4648, 0.4748]], "relaxed_in": "r²SCAN+U (U = 1 eV on Cr)", "starting_structure": "a calculated one from the Alexandria database"}, "ground_state": {"method": "r²SCAN+U", "program": "dft", "energy_above_hull_meV_per_atom": 12, "magnetic_order": "ferromagnetic", "kind_of_order_is_decided_in_this_method": false}, "notes_on_the_results": {"notes": ["Every transition is moved up by 1.65 eV, which makes the least direct gap 3.47 eV, as in HSE06. The band gap in HSE06 is 3.44 eV, and without phonons nothing is absorbed between the two.", "The transition across r²SCAN+U's least direct gap, at a point near k = (0.45, 0, 0.01), is forbidden or nearly so: its Kane energy 2|p|²/m is under 0.01 eV. No transition at that point up to 3.0 eV higher has a mean Kane energy of 1 eV.", "Some polarisation reaches 1 per μm at 3.48 eV, and at 4.02 eV all of them do, a spread of 0.53 eV. The first polarisation lies along b and the last at 5° from a, 90° apart. In between, the strongest absorption falls back to 0.60 per μm, at 3.72 eV.", "Up to 10 eV, the mean ε₂, smoothed by 0.1 eV, has 6 peaks, of which the lowest in energy and the most prominent are 0.49 at 4.1 eV, 3.0 at 6.1 eV, 4.7 at 7.4 eV and 4.4 at 8.0 eV.", "The remaining notes are on the crystal's structure and ground state.", "The magnetic order is undecided, since the lowest states are too close to rank with confidence."]}, "run_times": {"this_property": ["HSE06 single point with band energies (12 atoms, 36 k-points, bands at 6 k-points, spin-polarised): 16 s on 16 vCPUs (AMD EPYC).", "r²SCAN+U single point with independent-particle optics (12 atoms, 192 k-points, 104 bands, k·p interpolation between the k-points, spin-polarised): 43 s on 16 vCPUs (Intel Xeon).", "r²SCAN+U single point with independent-particle optics (12 atoms, 192 k-points, 1 k-point for the optics, 29 empty bands, spin-polarised): 45 s on 16 vCPUs (Intel Xeon).", "Together these used 28 vCPU-minutes."]}}